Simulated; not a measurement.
{"formula": "MnFeTi(PO4)3", "space_group": "R3c", "property": "lattice thermal conductivity", "of": {"temperature_K": 600}, "method": {"name": "the phonons' Boltzmann equation with three-phonon, four-phonon and isotope scattering but none by spins, and wave-like tunnelling between branches, on forces from r²SCAN+U", "program": "The DFT code, phono3py 4.13 and FourPhonon 1.3, with our own scripts for the force constants", "known_error": "In our test of r²SCAN near 300 K on 7 crystals with such strongly damped phonons, it was typically a factor of 1.4 from the measured value, and mostly too low. None of those was a metal or a magnet, or held hydrogen."}, "notes": ["The crystal is taken as perfectly ordered, and any mixing of its elements on one kind of site, as in a solid solution, would usually lower the conductivity, and greatly if their masses differ widely.", "The conductivity is a mean over directions, for the perfect lattice as it is at 0 K, whether or not that survives to this temperature.", "The force constants were fitted to the forces in 48 randomly displaced supercells, with Born charges found by perturbation theory with PBEsol+U, on the crystal as relaxed in that, with a U of 3.5 eV on Fe and 3.9 eV on Mn.", "The forces are those of the antiferromagnetic state that was calculated, at 0 K. Heat that the spins carry is left out, and so is their scattering of phonons. That scattering would lower the lattice's part, above all where the spins are disordered. In our test at 300 K, MnF₂, MnO and MnTe, and NiO and Fe₂O₃ with a U, came out at 0.7 to 1.4 times their measured conductivities, but Cr₂O₃ at 3.4 times.", "The strongest bonds set the cubic forces' share, which says little of a loosely held atom.", "The carriers' medians are weighted by the heat that each mode carries, and that of the free path needn't be the product of the other two. These medians follow whichever modes still carry the heat, so more scattering can raise them.", "Branches are counted from the lowest at each wavevector.", "The phonons' mesh has 225 wavevectors, and a listed mode's share of the heat is that of all its equivalent wavevectors together. The modes nearest Γ also stand for the longer waves that the mesh misses, so their shares, and those of the lowest frequencies, depend on the mesh. The four-phonon rates are sampled at random, so the lifetime and share of a mode that is scattered mostly that way can be far off.", "Tunnelling between branches is in the conductivity, and is left out of the shares of the heat and of the medians.", "An element's sites are numbered in the order in which the structure lists them.", "The heat capacity and the diffusivity too are the vibrations' alone.", "Wavevectors q are in the reciprocal axes of the conventional cell.", "The remaining notes are on the crystal's structure and ground state.", "In our tests on oxides, the gap in r²SCAN with a U missed measured ones by 0.5 eV on average, and was about as often too wide as too narrow.", "r²SCAN+U can choose the wrong magnetic order, or give one to a crystal that really has none."], "caution": "Some of these results are doubtful; see the notes after them.", "structure": {"cell": {"a": 8.572, "c": 20.961}, "sites": [["Mn", "6a", 0, 0, -0.0001], ["Fe", "6a", 0, 0, 0.1431], ["Ti", "6a", 0, 0, 0.3526], ["P", "18b", -0.0013, 0.2929, 0.2468], ["O", "18b", 0.0213, 0.1834, 0.9196], ["O", "18b", 0.1413, 0.4674, 0.8539], ["O", "18b", 0.1454, 0.4766, 0.9737], ["O", "18b", 0.1658, 0.4809, 0.2429]], "relaxed_in": "r²SCAN+U (U = 1.7 eV on Mn, 2.5 eV on Fe and 1.4 eV on Ti)", "starting_structure": "a calculated one from the Materials Project"}, "values": {"conductivity_W_per_m_K": 1.7, "conductivity_by_axis_W_per_m_K": {"a": 1.8, "b": 1.8, "c": 1.6}, "isotopically_pure_conductivity_W_per_m_K": 1.7, "conductivity_in_100_nm_grains_W_per_m_K": 1.6, "conductivity_by_axis_within_one_100_nm_grain_W_per_m_K": {"a": 1.7, "b": 1.7, "c": 1.5}, "frequency_below_which_heat_is_carried_in_100_nm_grains_cm-1": {"50%": 72, "90%": 364}, "percent_of_heat_by_the_lowest_three_branches_in_100_nm_grains": 62, "lattice_thermal_diffusivity_mm2_per_s": 0.6, "isochoric_heat_capacity_MJ_per_m3_K": 2.9, "heat_carriers": {"median_free_path_nm": 13, "median_speed_km_per_s": 3.7, "median_lifetime_ps": 2.1, "percent_of_heat_capacity_that_carries_half_the_heat": 0.26}, "frequency_below_which_heat_is_carried_cm-1": {"50%": 58, "90%": 300}, "percent_of_heat_by_frequency_cm-1": {"0 to 100": 70, "100 to 200": 16, "200 to 300": 4, "300 to 400": 3, "400 to 500": 2, "500 to 600": 1, "over 600": 4}, "percent_of_heat_by_branch": {"1": 22, "2": 33, "3": 13, "4": 2, "5": 1, "6": 1, "7 to 108": 30}, "modes_that_carry_the_most_heat": [{"branch": 2, "at": "q = (1/5, 0, 0)", "equivalent_wavevectors": 6, "frequency_cm-1": 40, "speed_km_per_s": 4.3, "lifetime_ps": 7.4, "percent_of_heat": 9.1}, {"branch": 2, "at": "q = (0, 1/5, 1/3)", "equivalent_wavevectors": 6, "frequency_cm-1": 43, "speed_km_per_s": 4.0, "lifetime_ps": 7.0, "percent_of_heat": 5.8}, {"branch": 3, "at": "q = (1/5, 0, 0)", "equivalent_wavevectors": 6, "frequency_cm-1": 72, "speed_km_per_s": 6.8, "lifetime_ps": 1.9, "percent_of_heat": 5.8}, {"branch": 1, "at": "q = (0, 1/5, 1/3)", "equivalent_wavevectors": 6, "frequency_cm-1": 43, "speed_km_per_s": 3.9, "lifetime_ps": 7.0, "percent_of_heat": 5.8}, {"branch": 2, "at": "q = (1/5, 0, 1/3)", "equivalent_wavevectors": 6, "frequency_cm-1": 45, "speed_km_per_s": 4.0, "lifetime_ps": 6.0, "percent_of_heat": 5.2}, {"branch": 1, "at": "q = (1/5, 0, 1/3)", "equivalent_wavevectors": 6, "frequency_cm-1": 43, "speed_km_per_s": 4.0, "lifetime_ps": 5.2, "percent_of_heat": 4.3}, {"branch": 3, "at": "q = (0, 0, 1/3)", "equivalent_wavevectors": 2, "frequency_cm-1": 42, "speed_km_per_s": 7.8, "lifetime_ps": 5.8, "percent_of_heat": 4.2}, {"branch": 2, "at": "q = (1/5, 0, 2/3)", "equivalent_wavevectors": 6, "frequency_cm-1": 59, "speed_km_per_s": 3.8, "lifetime_ps": 6.5, "percent_of_heat": 3.8}], "heat_capacity_weighted_anharmonic_linewidth_percent_of_frequency": 7.9, "that_linewidth_without_four_phonon_scattering_percent": 4.9, "cubic_forces_at_classical_thermal_displacements_percent_of_harmonic": 18, "four_phonon_percent_of_heat_carrying_phonons_scattering": 30, "tunnelling_percent_of_conductivity": 55}, "ground_state": {"method": "r²SCAN+U", "program": "dft", "energy_above_hull_meV_per_atom": 0, "magnetic_order": "antiferromagnetic"}, "notes_on_the_results": {"notes": ["The conductivity would be 27% higher without four-phonon scattering, and unchanged in the relaxation-time approximation.", "Our own correction for the longest sound waves, which phono3py's mesh samples poorly, gives 8% of the conductivity.", "The grains' walls are taken to scatter every phonon. The conductivity in grains includes 0.95 W/(m K) of tunnelling, which was calculated again with the walls' scattering added to the modes' widths. The values by axis within one grain include tunnelling.", "Tunnelling isn't calculated again for the mean values without four-phonon scattering and with one isotope of each element, but is held at 0.95 W/(m K).", "By the fitted force constants, the lowest optical mode at Γ is 87 cm⁻¹, moving the atoms mostly perpendicular to c, with 98% of its kinetic energy on O (37% on O4 and 31% on O1); and the lowest mode of the waves that double the cell, at q = (1/2, 0, 1/2), is 65 cm⁻¹, with 54% of its kinetic energy on O (20% on O2 and 12% on O3), 16% on Mn and 15% on P. A mode can be low because its atoms are heavy, so these shares needn't show which atom is held most loosely.", "At 600 K its phonons are strongly damped. Heat then also shifts their frequencies, which is left out, and can change the value by a third or more.", "A separate calculation of its harmonic spectrum, by frozen waves, found no imaginary mode at its own wavevectors."]}, "run_times": {"this_property": ["Drawing of randomly displaced supercells: 4 s on 4 vCPUs (AMD EPYC).", "r²SCAN+U single point, 52 runs (spin-polarised): from 13 s (108 atoms, 2 k-points) to 93 s (180 atoms, 4 k-points) on 16 vCPUs (AMD EPYC), summing to 37 min.", "PBEsol+U single point (36 atoms, 3×3×3 k-mesh, spin-polarised): 34 s on 4 vCPUs (AMD EPYC).", "PBEsol+U single point (36 atoms, 108 k-points, spin-polarised): 28 s on 16 vCPUs (AMD EPYC).", "PBEsol+U relaxation (36 atoms, 3×3×3 k-mesh, spin-polarised, 6 steps): 23 s on 16 vCPUs (AMD EPYC).", "PBEsol+U single point with band energies, 3 runs (36 atoms, 108 k-points, spin-polarised): from 36 s (bands at 19 k-points) to 55 s (bands at 44 k-points) on 16 vCPUs (AMD EPYC), summing to 2.2 min.", "PBEsol+U DFPT permittivity and Born charges with their ground state (36 atoms, 50 k-points, further k-points of its own for the field's response, spin-polarised): 88 s on 16 vCPUs (AMD EPYC).", "phono3py and FourPhonon, phonon Boltzmann transport with three-phonon scattering and randomly sampled four-phonon processes, after a fit of force constants to given forces (36 atoms, 225 three-phonon q-points): 11 min on 16 vCPUs (AMD EPYC).", "Together these used 14 vCPU-hours."]}}